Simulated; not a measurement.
{"formula": "Pt4GeSi", "space_group": "P4/mmm", "property": "plasma frequency and Fermi velocity", "method": {"name": "r²SCAN", "program": "The DFT code and BoltzTraP2 26.3.1", "known_error": "In our tests on 28 metals, its plasma frequencies missed the measured ones by 13% in the median and were mostly too high, most of all in the magnets Fe and FeSn, at 1.7 and 2.6 times the measured."}, "notes": ["BoltzTraP2 interpolated the bands from 3366 irreducible k-points. The sums over the Fermi surface are at 300 K, without spin–orbit coupling. The plasma frequency is Drude's, unscreened. All electrons are taken to have one mean free path λ, which isn't calculated. Correlations that make electrons heavier are left out."], "values": {"plasma_frequency_eV": 7.12, "rms_fermi_velocity_1e5_m_per_s": 11.6, "resistivity_times_mean_free_path_1e-16_ohm_m2": 11.6, "lowest_plasma_frequency_eV": 5.86, "highest_plasma_frequency_eV": 9.14, "resistivity_times_mean_free_path_along_best_axis_1e-16_ohm_m2": 6.81, "resistivity_times_mean_free_path_along_worst_axis_1e-16_ohm_m2": 17.9}, "structure": {"cell": {"a": 3.953, "c": 6.161}, "sites": [["Pt", "4i", 0, 0.5, 0.2607], ["Ge", "1a", 0, 0, 0], ["Si", "1d", 0.5, 0.5, 0.5]], "relaxed_in": "r²SCAN", "starting_structure": "a calculated one from the Alexandria database"}, "ground_state": {"method": "r²SCAN", "program": "dft", "energy_above_hull_meV_per_atom": 0, "magnetic_order": "none"}, "notes_on_the_results": {"notes": ["The plasma frequency is 5.86 eV in the ab plane and 9.14 along c, with a root mean square of 7.12. On their own k-mesh, these sums have 0.23 states per eV and atom at the Fermi level.", "The resistivity times λ is 17.9 × 10⁻¹⁶ Ω m² in the ab plane and 6.81 along c, with a harmonic mean of 11.6."]}, "run_times": {"this_property": ["r²SCAN single point with band energies, 6 runs (6 atoms, 490 k-points): from 12 s (bands at 84 k-points) to 19 s (bands at 320 k-points) on 4 vCPUs (AMD EPYC), summing to 1.7 min.", "r²SCAN single point with band energies, 5 runs (6 atoms, 490 k-points): from 6 s (bands at 495 k-points) to 12 s (bands at 1,248 k-points) on 16 vCPUs (AMD EPYC), summing to 51 s.", "BoltzTraP2, band interpolation and Boltzmann transport, 4 runs (6 atoms, 6 bands): from 11 s (84 irreducible k-points) to 20 s (1,248 irreducible k-points) on 4 vCPUs (Intel Xeon), summing to 57 s.", "BoltzTraP2, band interpolation and Boltzmann transport (6 atoms, 6 bands, 3,366 irreducible k-points): 1.9 min on 32 vCPUs (AMD EPYC).", "Together these used 85 vCPU-minutes."]}}